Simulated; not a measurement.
{"formula": "EuRuB4", "space_group": "Pbam", "property": "electric field gradients and quadrupole couplings", "method": {"name": "r²SCAN", "program": "dft", "known_error": "In our tests on 74 crystals, none a known magnet or with a U, 83 quadrupole couplings lay typically 10% from the measured ones, but small ones can be far off, and in four salts with nearly degenerate d orbitals Fe's Mössbauer splittings were mostly 1.6 to 3 times too large."}, "notes": ["The gradients are for atoms at rest. Vzz is the tensor's principal value of largest size. A coupling is the size of eQVzz/h, for the isotope's tabulated quadrupole moment Q (Stone, IAEA, INDC(NDS)-0833, 2021). A site's number counts its element's sites in the structure's order.", "Spin–orbit coupling is left out, which can move the gradients at and beside Eu. In our tests it moved some heavy elements' by next to nothing, and Bi's in Bi₂Se₃ by over half.", "The gradients are those of the magnetic state, whose order, uneven filling of the orbitals or slight distortion can give a site a gradient or an asymmetry that the structure's symmetry forbids. Where it makes a site's atoms differ, the largest is given. An NQR line leaves out the hyperfine field of that order, which would split it.", "The remaining notes are on the crystal's structure and ground state.", "r²SCAN puts Eu's filled 4f levels too high, which narrows the gap of a compound of divalent Eu or closes it, and its volume can be 5% too small. It also binds trivalent Eu too weakly, by about 0.6 eV for each Eu atom beyond its usual error, in our test against measurement.", "r²SCAN can choose the wrong magnetic order in a metal."], "caution": "Some of these results are doubtful; see the notes after them.", "structure": {"cell": {"a": 6.016, "b": 11.653, "c": 3.578}, "sites": [["Eu", "4g", 0.1272, 0.1504, 0], ["Ru", "4g", 0.1356, 0.4108, 0], ["B", "4h", 0.0247, 0.6899, 0.5], ["B", "4h", 0.1115, 0.5461, 0.5], ["B", "4h", 0.1387, 0.9688, 0.5], ["B", "4h", 0.2165, 0.8159, 0.5]], "relaxed_in": "r²SCAN", "starting_structure": "a calculated one from the Materials Project"}, "values": {"sites": {"Eu": {"Vzz_1e21_V_per_m2": null}, "Ru": {"Vzz_1e21_V_per_m2": 3.7, "asymmetry": 0.23, "isotope": "101Ru", "quadrupole_coupling_size_MHz": 41.1, "highest_NQR_line_MHz": 12.2}, "B1": {"Vzz_1e21_V_per_m2": -0.66, "asymmetry": 0.91, "Vzz_axis": "at 22° to its shortest bond (to B)", "isotope": "11B", "quadrupole_coupling_size_MHz": 0.649, "highest_NQR_line_MHz": 0.366}, "B2": {"Vzz_1e21_V_per_m2": 0.9, "asymmetry": 0.37, "Vzz_axis": "along c", "isotope": "11B", "quadrupole_coupling_size_MHz": 0.882, "highest_NQR_line_MHz": 0.451}, "B3": {"Vzz_1e21_V_per_m2": -0.7, "asymmetry": 0.98, "isotope": "11B", "quadrupole_coupling_size_MHz": 0.684, "highest_NQR_line_MHz": 0.393}, "B4": {"Vzz_1e21_V_per_m2": -0.41, "asymmetry": 0.44, "Vzz_axis": "towards a neighbouring B", "isotope": "11B", "quadrupole_coupling_size_MHz": 0.4, "highest_NQR_line_MHz": 0.207}}}, "ground_state": {"method": "r²SCAN", "program": "dft", "energy_above_hull_meV_per_atom": 33, "magnetic_order": "ferromagnetic"}, "notes_on_the_results": {"notes": ["In 10²¹ V/m², Vzz comes out as −4.04 (asymmetry 0.95) at Eu. That isn't given as a value, since the f shell isn't half full, and this calculation can't be relied on for which of its orbitals are filled.", "By Löwdin's projections, B1's p orbital along the axis of Vzz holds 0.85 electrons, and the two across it 0.80 each on average; B2's p orbital along the axis of Vzz holds 0.83 electrons, and the two across it 0.85 each on average; B3's p orbital along the axis of Vzz holds 0.86 electrons, and the two across it 0.80 each on average. These counts move charge from anions to cations, so they compare only between sites with like neighbours, and to about 0.03 electron. In our tests an imbalance of under 0.2 electron followed the gradient poorly.", "At Ru, a coarser mesh of k-points may change the gradient by up to a quarter, or by 0.04 × 10²¹ V/m² where it is small.", "Where the asymmetry is near 1, Vzz's sign and axis say little.", "The remaining notes are on the crystal's structure and ground state.", "Its Eu has a moment of about 6 μB, which marks it as trivalent, or nearly so. The real trivalent ion has no moment in its ground state, since its orbital moment, which is left out here, cancels its spin. r²SCAN also puts its one empty majority-spin 4f level at or just above the Fermi level, which closes any real gap or makes it far too narrow."]}, "run_times": {"this_property": ["r²SCAN single point with electric field gradients, 2 runs (24 atoms, spin-polarised): 55 s (360 k-points) and 1.9 min (728 k-points) on 16 vCPUs (AMD EPYC).", "r²SCAN single point (24 atoms, 384 k-points, spin-polarised): 88 s on 16 vCPUs (AMD EPYC).", "Together these used 69 vCPU-minutes."]}}